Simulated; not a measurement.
{"material": "HfO2 with La on 3.12% of the cation sites and H on 1.56% of the anion sites, stress-free", "series": ["HfO2 with 1 La on cation sites and 1 X on anion sites, in a cell of 32 formula units, stress-free: the element X changes", "Fluorite oxides with 1 La on cation sites and 1 H on anion sites, in a cell of 32 formula units, stress-free: the host changes", "HfO2 with 1 X on cation sites and 1 H on anion sites, in a cell of 32 formula units, stress-free: the element X changes", "HfO2 with n La on cation sites and n H on anion sites, in a cell of 32 formula units, stress-free: the number n changes"], "method": "Plane-wave PAW DFT in our DFT code, with static nuclei, in a neutral periodic cell of 32 formula units, Hf31LaO63H. Structures were searched with the learned potential PET-MAD, which also proposed the steps, and relaxed on r²SCAN+rVV10's forces at the k-point (¼, ¼, ¼). Values in r²SCAN, PBEsol and LDA are each relaxed again in that functional, on its own lattice, and HSE06's are single points on the r²SCAN+rVV10 structures. Energies, gaps and charges are taken on four k-points that include Γ, after a search for lower electronic states, which also tries spin in the main method, and in the others if the gap is narrow. A gap is between the last filled and the first empty level there, a defect's included. The smooth cutoff is centred at 570 eV, or 510 eV in HSE06. The cell's edges are free and its angles held. The polar phase's long axis is a, its polar and spacer layers alternate along b, and its polar axis is c. Space groups are those of the pure oxides. The starting state was tested for a plateau by relaxing its atoms further, towards 0.001 eV/Å, and then its cell if they moved, and any fall of over 0.5 meV per formula unit was kept. The reversed states and any minimum on a route weren't tested so. The cations are in one fixed quasi-random arrangement. Coordinations are Hoppe's effective ones, with their weighted bond lengths. The dopants' and vacancies' sites aren't searched again in the reversed state, so it can differ in energy. Uniform reversal is a climbing elastic band on which the rows of anions along c are held in step, as is the ions' net shift along a and b. The atoms are otherwise free. A barrier is its top over the starting state. That top wasn't tested for a second unstable direction, so a lower way may lie beside it. The polarisation is half the charge that a reversal moves along c, by Berry phases. Those phases, and the images' and the reversed state's energies, are at (¼, ¼, ¼). The steepest slope is the field along c at which the band's own path would run downhill throughout. Nothing is relaxed in a field, so it only estimates the intrinsic coercive field. Real films switch by nuclei and moving walls, at lower fields. The free path holds no atoms, and its barrier depends on the cell's size. It was searched with PET-MAD, on which its way between the saddles rests. The other methods have only the saddle that is highest in the main one.", "known_errors": ["The checks against measurements give mean differences, for r²SCAN+rVV10 unless another method is named. Our marks were set beforehand. A value's is in brackets, and changes between compositions or stresses have to be within 50% of their size, with 80% going the right way.", "The polarisation by the tetragonal route, against spontaneous ones inferred from Y-doped HfO2 films: 12% off on 3 values (mark 20%). This met our marks.", "That polarisation, against √3 times the remanent one of (111) HfO2 films with Ce, Y or Zr: 2.1 times as large on 5 values (mark 20%); the changes are 46% off; 2 of 2 go the right way. This missed our marks. A remanent value counts only the part of a film that is polar and switches.", "The steepest slope of a uniform reversal's energy against its polarisation, on the route where it's least, against the coercive fields along c of (111) HfO2 films with Ce, Y or Zr: 7.7 times as large on 5 values (mark 50%). This missed our marks. Films switch by nuclei and moving walls.", "Barriers have no measured values. Other dopants weren't checked, nor the effects of vacancies or strain.", "VASP's r²SCAN+rVV10 differs by 4% on 22 barriers (of 74 meV per formula unit on average).", "In undoped crystals, on 24 barriers (of 106 meV per formula unit on average), the differences from the RPA are 5% for r²SCAN+rVV10, 7% for r²SCAN, 5% for PBEsol, 9% for LDA and 12% for HSE06.", "The free path is searched twice, the second time harder, and the lower sound one is kept. ", "Our DFT code warns that the Berry phases' mesh is coarse, but 2×2×4 k-points changed 15 polarisations by 0.3% at most.", "Another quasi-random arrangement of the dopants changed 48 uniform barriers by 11% on average, and 37 meV per formula unit at most."], "starting_state": {"r²SCAN+rVV10": {"a_b_c_A": [5.243, 5.035, 5.062], "volume_per_cation_site_A3": 33.41, "by_element": {"La": {"coordination": 7.0, "bond_A": 2.357, "bader_charge_e": 2.12}, "Hf": {"coordination": 6.8, "bond_A": 2.131, "bader_charge_e": 2.73}, "O": {"coordination": 3.4, "bond_A": 2.133, "bader_charge_e": -1.37}, "H": {"coordination": 2.8, "bond_A": 2.079, "bader_charge_e": -0.63}}, "mean_anion_shifts_from_fluorite_A": {"tetragonal_along_a": 0.351, "polar_along_c": 0.283, "antipolar_along_c": 0.284}}, "gap_eV": {"r²SCAN+rVV10": 4.72, "HSE06": 5.87}}, "uniform_reversal": {"by the tetragonal structure": {"motion": "The threefold oxygens go back through their fluorite sites, and the same layers end polar.", "barrier_meV_per_formula_unit": {"r²SCAN+rVV10": 85.8, "r²SCAN": 85.0, "PBEsol": 78.7, "LDA": 77.4, "HSE06": 79.6}, "polarisation_uC_per_cm2": {"r²SCAN+rVV10": 51.5, "r²SCAN": 49.6, "PBEsol": 51.8, "LDA": 54.1}, "steepest_slope_as_a_field_there_and_back_MV_per_cm": {"r²SCAN+rVV10": [18.8, 17.0], "r²SCAN": [18.5, 16.6], "PBEsol": [18.0, 16.6], "LDA": [17.9, 16.3]}, "reversed_state's_energy_meV_per_formula_unit": {"r²SCAN+rVV10": 13.5, "r²SCAN": 12.7, "PBEsol": 12.3, "LDA": 13.3}, "r²SCAN+rVV10": {"band": "It began as a straight one by the undistorted tetragonal structure, since a band by way of the relaxed tetragonal minimum was higher.", "anions'_mean_travel_against_the_cations_A": 0.562, "effective_charge_of_an_anion_over_that_travel_e": -1.91, "images": {"charge_switched_uC_per_cm2": [0.0, 6.9, 13.4, 20.3, 28.6, 39.2, 51.1, 65.1, 74.5, 82.8, 89.9, 96.4, 103.1], "energy_meV_per_formula_unit": [0.0, 8.9, 30.8, 57.4, 78.3, 85.4, 84.4, 85.7, 82.3, 66.6, 42.9, 22.1, 13.5], "largest_force_left_eV_per_A": 0.07}}, "top": {"r²SCAN+rVV10": {"a_b_c_A": [5.205, 5.066, 5.071], "volume_per_cation_site_A3": 33.43, "by_element": {"La": {"coordination": 7.6, "bond_A": 2.364, "bader_charge_e": 2.12}, "Hf": {"coordination": 6.4, "bond_A": 2.13, "bader_charge_e": 2.73}, "O": {"coordination": 3.2, "bond_A": 2.134, "bader_charge_e": -1.37}, "H": {"coordination": 2.6, "bond_A": 2.113, "bader_charge_e": -0.63}}, "mean_anion_shifts_from_fluorite_A": {"tetragonal_along_a": 0.28, "polar_along_c": -0.066, "antipolar_along_c": -0.044}}, "gap_eV": {"r²SCAN+rVV10": 4.93, "HSE06": 5.99}}}, "with the layers changing roles": {"motion": "The spacer layers turn polar as the polar ones turn into spacers. Halfway is the Pbcn structure, or the tetragonal one where the antipolar shift vanishes.", "barrier_meV_per_formula_unit": {"r²SCAN+rVV10": 91.5, "r²SCAN": 65.0, "PBEsol": 89.2, "LDA": 132.6, "HSE06": 52.6}, "HSE06_along_the_band": {"about": "The r²SCAN+rVV10 top is image 8, where the start is 0. HSE06 was run on each inner image whose r²SCAN+rVV10 energy over the start is positive and exceeds 80% of HSE06's at that top, and its highest counts as its top. Its own path wasn't relaxed.", "energy_by_image_meV_per_formula_unit": {"2": 31.6, "3": 44.9, "4": 40.8, "5": 19.0, "6": 2.3, "7": 22.3, "8": 49.1, "9": 52.6, "10": 41.0}}, "another_way": "In r²SCAN+rVV10 this band keeps an antipolar shift halfway, as the Pbcn structure does. A second band to the same state, begun by the tetragonal structure, has a barrier of 88.9 meV per formula unit. So this route's other values aren't for the lowest way to that state.", "polarisation_uC_per_cm2": {"r²SCAN+rVV10": 52.2, "r²SCAN": 50.1, "PBEsol": 52.4, "LDA": 54.9}, "steepest_slope_as_a_field_there_and_back_MV_per_cm": {"r²SCAN+rVV10": [16.7, 14.8], "r²SCAN": [16.5, 13.9], "PBEsol": [16.3, 14.5], "LDA": [21.4, 19.5]}, "reversed_state's_energy_meV_per_formula_unit": {"r²SCAN+rVV10": 15.6, "r²SCAN": 15.0, "PBEsol": 14.3, "LDA": 15.8}, "antipolar_shift_near_halfway_A": {"r²SCAN+rVV10": 0.39, "r²SCAN": 0.4, "PBEsol": 0.39, "LDA": 0.35}, "r²SCAN+rVV10": {"anions'_mean_travel_against_the_cations_A": 0.564, "effective_charge_of_an_anion_over_that_travel_e": -1.93, "images": {"charge_switched_uC_per_cm2": [0.0, 10.1, 20.8, 30.2, 38.1, 46.6, 52.1, 57.4, 67.3, 74.5, 83.8, 94.7, 104.4], "energy_meV_per_formula_unit": [0.0, 16.3, 52.3, 77.8, 85.4, 77.1, 69.5, 79.8, 91.5, 85.1, 62.1, 29.4, 15.6], "largest_force_left_eV_per_A": 0.07}}, "top": {"r²SCAN+rVV10": {"a_b_c_A": [5.508, 5.018, 5.13], "volume_per_cation_site_A3": 35.44, "by_element": {"La": {"coordination": 6.7, "bond_A": 2.355, "bader_charge_e": 2.14}, "Hf": {"coordination": 5.8, "bond_A": 2.085, "bader_charge_e": 2.73}, "O": {"coordination": 2.9, "bond_A": 2.089, "bader_charge_e": -1.37}, "H": {"coordination": 2.7, "bond_A": 2.082, "bader_charge_e": -0.63}}, "mean_anion_shifts_from_fluorite_A": {"tetragonal_along_a": 0.473, "polar_along_c": -0.09, "antipolar_along_c": 0.309}}, "gap_eV": {"r²SCAN+rVV10": 5.13, "HSE06": 6.25}}}, "across the cation planes": {"motion": "The threefold oxygens go on through a plane of cations, by the Pbcm structure. That moves charge the opposite way to the other two routes.", "barrier_meV_per_formula_unit": {"r²SCAN+rVV10": 164.2, "r²SCAN": 177.0, "PBEsol": 166.3, "LDA": 163.5, "HSE06": 193.9}, "polarisation_uC_per_cm2": {"r²SCAN+rVV10": 67.3, "r²SCAN": 68.6, "PBEsol": 67.2, "LDA": 66.9}, "steepest_slope_as_a_field_there_and_back_MV_per_cm": {"r²SCAN+rVV10": [17.3, 17.3], "r²SCAN": [18.1, 18.1], "PBEsol": [17.7, 17.7], "LDA": [18.1, 18.2]}, "reversed_state's_energy_meV_per_formula_unit": {"r²SCAN+rVV10": -0.1, "r²SCAN": -0.1, "PBEsol": -0.1, "LDA": -0.1}, "r²SCAN+rVV10": {"anions'_mean_travel_against_the_cations_A": 0.699, "effective_charge_of_an_anion_over_that_travel_e": -2.01, "images": {"charge_switched_uC_per_cm2": [0.0, 8.2, 19.4, 34.1, 50.3, 67.2, 84.1, 100.3, 114.9, 126.3, 134.5], "energy_meV_per_formula_unit": [0.0, 11.3, 46.2, 98.5, 145.5, 164.1, 145.7, 99.1, 46.8, 11.3, -0.1], "largest_force_left_eV_per_A": 0.06}}, "top": {"r²SCAN+rVV10": {"a_b_c_A": [5.27, 4.992, 4.964], "volume_per_cation_site_A3": 32.65, "by_element": {"La": {"coordination": 6.9, "bond_A": 2.36, "bader_charge_e": 2.11}, "Hf": {"coordination": 6.1, "bond_A": 2.111, "bader_charge_e": 2.71}, "O": {"coordination": 3.0, "bond_A": 2.102, "bader_charge_e": -1.36}, "H": {"coordination": 2.1, "bond_A": 2.087, "bader_charge_e": -0.63}}, "mean_anion_shifts_from_fluorite_A": {"tetragonal_along_a": 0.367, "polar_along_c": 0.62, "antipolar_along_c": 0.62}}, "gap_eV": {"r²SCAN+rVV10": 4.7, "HSE06": 5.77}}}}, "easiest_uniform_route": {"r²SCAN+rVV10": "by the tetragonal structure", "r²SCAN": "with the layers changing roles", "PBEsol": "by the tetragonal structure", "HSE06": "with the layers changing roles", "note": "r²SCAN+rVV10 counts the second band with the layers changing roles. The other methods have only the first bands."}, "lowest_free_path_found": {"search": "PET-MAD relaxed 14 paths, towards 3 reversed states. The one that was kept, by its r²SCAN+rVV10 top, began as the route across the cation planes, taken by single rows of oxygen. It has 5 high summits in PET-MAD, of which r²SCAN+rVV10 refined 2. No path began from the second, lower band with the layers changing roles, which might have led to a lower one.", "barrier_meV_per_formula_unit": {"r²SCAN+rVV10": 60.4, "r²SCAN": 64.5, "PBEsol": 59.1, "LDA": 59.0}, "PET-MAD": {"deepest_well_on_the_way_under_both_polar_states_meV_per_formula_unit": 10}, "r²SCAN+rVV10": {"barrier_eV_per_cell": 1.93, "barrier_over_the_lowest_uniform_one": 0.7, "rows_of_oxygen_at_the_top": {"under a fifth of the way": 0, "on their way": 4, "over four fifths of the way": 4}}, "top": {"r²SCAN+rVV10": {"a_b_c_A": [5.236, 5.007, 5.06], "volume_per_cation_site_A3": 33.17, "by_element": {"La": {"coordination": 6.9, "bond_A": 2.355, "bader_charge_e": 2.12}, "Hf": {"coordination": 6.7, "bond_A": 2.129, "bader_charge_e": 2.72}, "O": {"coordination": 3.3, "bond_A": 2.129, "bader_charge_e": -1.36}, "H": {"coordination": 2.9, "bond_A": 2.102, "bader_charge_e": -0.63}}, "mean_anion_shifts_from_fluorite_A": {"tetragonal_along_a": 0.32, "polar_along_c": 0.797, "antipolar_along_c": 0.794}}, "gap_eV": {"r²SCAN+rVV10": 4.7, "HSE06": 5.81}}}, "changes": {"from": "HfO2, stress-free", "the barrier to uniform reversal by the tetragonal structure, in meV per formula unit": {"r²SCAN+rVV10": 0.2, "r²SCAN": 0.4, "PBEsol": -1.1, "LDA": -1.5, "HSE06": -0.6, "methods_agree_on_the_sign": "too close to tell"}, "the barrier to uniform reversal with the layers changing roles, in meV per formula unit": {"r²SCAN+rVV10": -1.3, "r²SCAN": -0.5, "PBEsol": -1.1, "LDA": -2.0, "HSE06": 0.6, "methods_agree_on_the_sign": "too close to tell"}, "the barrier to uniform reversal across the cation planes, in meV per formula unit": {"r²SCAN+rVV10": -3.5, "r²SCAN": -5.0, "PBEsol": -4.2, "LDA": -2.7, "HSE06": -6.2, "methods_agree_on_the_sign": "yes"}, "the barrier on the lowest free path found, in meV per formula unit": {"r²SCAN+rVV10": -0.5, "r²SCAN": -0.9, "PBEsol": -0.9, "LDA": -0.7, "HSE06": -1.3, "methods_agree_on_the_sign": "too close to tell"}, "the polarisation that reverses by the tetragonal structure, in μC/cm²": {"r²SCAN+rVV10": -2.4, "r²SCAN": -2.6, "PBEsol": -2.6, "LDA": -2.8, "methods_agree_on_the_sign": "yes"}, "the polarisation that reverses across the cation planes, in μC/cm²": {"r²SCAN+rVV10": -0.9, "r²SCAN": -0.7, "PBEsol": -0.5, "LDA": -0.5, "methods_agree_on_the_sign": "yes"}}, "r²SCAN+rVV10_structure_at_the_top_by_the_tetragonal_structure": {"cell_A": [[10.41, 0.0, 0.0], [0.0, 10.132, 0.0], [0.0, 0.0, 10.142]], "fractional_positions": {"La": "0.0019 0.0004 0.0193", "Hf": "0.0020 0.9987 0.5212; 0.0036 0.2476 0.2719; 0.9992 0.2533 0.7693; 0.0003 0.5012 0.0229; 0.9992 0.4972 0.5187; 0.0014 0.7462 0.2737; 0.0061 0.7409 0.7658; 0.2535 0.9990 0.2727; 0.2578 0.0066 0.7747; 0.2478 0.2531 0.0201; 0.2461 0.2501 0.5230; 0.2548 0.5035 0.2756; 0.2574 0.5048 0.7756; 0.2488 0.7473 0.0271; 0.2479 0.7541 0.5266; 0.4973 0.0040 0.0261; 0.4947 0.0044 0.5239; 0.5001 0.2477 0.2754; 0.5080 0.2514 0.7746; 0.4955 0.5002 0.0252; 0.4958 0.5033 0.5249; 0.5018 0.7496 0.2759; 0.5101 0.7515 0.7735; 0.7527 0.0007 0.2730; 0.7512 0.0046 0.7628; 0.7433 0.2457 0.0258; 0.7503 0.2501 0.5194; 0.7532 0.4980 0.2739; 0.7555 0.5034 0.7736; 0.7399 0.7404 0.0302; 0.7493 0.7498 0.5195", "O": "0.1535 0.1280 0.1540; 0.0986 0.1272 0.3987; 0.1529 0.1147 0.6401; 0.1159 0.1412 0.8854; 0.0902 0.3633 0.1337; 0.1522 0.3742 0.3878; 0.0953 0.3646 0.6338; 0.1547 0.3842 0.8925; 0.1491 0.6118 0.1439; 0.1008 0.6255 0.3985; 0.1508 0.6210 0.6489; 0.1016 0.6300 0.9002; 0.1128 0.8571 0.1554; 0.1538 0.8796 0.4004; 0.0957 0.8653 0.6396; 0.1611 0.8713 0.8882; 0.3982 0.1328 0.1449; 0.3498 0.1301 0.3954; 0.4007 0.1359 0.6451; 0.3572 0.1293 0.8982; 0.3432 0.3866 0.1378; 0.4038 0.3828 0.3887; 0.3437 0.3876 0.6364; 0.4044 0.3801 0.8887; 0.3978 0.6325 0.1461; 0.3495 0.6322 0.3968; 0.4028 0.6356 0.6460; 0.3541 0.6297 0.8974; 0.3498 0.8859 0.1364; 0.4034 0.8819 0.3893; 0.3472 0.8870 0.6376; 0.4140 0.8829 0.8863; 0.6441 0.1116 0.1439; 0.5998 0.1191 0.3946; 0.6487 0.1276 0.6442; 0.6023 0.1205 0.8949; 0.5906 0.3586 0.1333; 0.6532 0.3656 0.3851; 0.5960 0.3745 0.6386; 0.6565 0.3696 0.8868; 0.6440 0.6099 0.1466; 0.5999 0.6197 0.3954; 0.6527 0.6268 0.6465; 0.6019 0.6206 0.8974; 0.5932 0.8596 0.1342; 0.6528 0.8669 0.3874; 0.5981 0.8776 0.6411; 0.6732 0.8676 0.8871; 0.8833 0.1416 0.1533; 0.8493 0.1216 0.3989; 0.9016 0.1279 0.6423; 0.8481 0.1354 0.8855; 0.8400 0.3888 0.1313; 0.9012 0.3754 0.3898; 0.8452 0.3792 0.6391; 0.9068 0.3910 0.8826; 0.8977 0.6287 0.1471; 0.8501 0.6229 0.3982; 0.9026 0.6230 0.6444; 0.8523 0.6432 0.8921; 0.8423 0.8730 0.1405; 0.9035 0.8759 0.3888; 0.8471 0.8783 0.6366", "H": "0.9100 0.8846 0.8546"}}, "run_times": ["tighter r²SCAN+rVV10 relaxations of the phases in our DFT code, 5 runs (96 atoms): 60 to 99 s each on 8 vCPUs (AMD EPYC 9755).", "one route's r²SCAN+rVV10 relaxations and elastic bands in our DFT code, with starts and steps from PET-MAD, 5 runs (96 atoms): 767 to 1,554 s each on 8 vCPUs (AMD EPYC 9755).", "a search for paths with PET-MAD, and its r²SCAN+rVV10 saddles in our DFT code, 2 runs (96 atoms): 843 to 2,235 s each on 16 vCPUs (AMD EPYC 9755, Intel Xeon 6975P-C).", "r²SCAN+rVV10 single points in our DFT code, with a search for lower electronic states and Bader charges (96 atoms): 2,488 s on 8 vCPUs (AMD EPYC 9755).", "the phases, bands and saddle relaxed again in r²SCAN, in our DFT code, with steps from PET-MAD (96 atoms): 2,476 s on 8 vCPUs (AMD EPYC 9755).", "tighter r²SCAN relaxations of the phases in our DFT code (96 atoms): 325 s on 8 vCPUs (AMD EPYC 9755).", "r²SCAN single points in our DFT code, with a search for lower electronic states (96 atoms): 1,026 s on 8 vCPUs (AMD EPYC 9755).", "the phases, bands and saddle relaxed again in PBEsol, in our DFT code, with steps from PET-MAD (96 atoms): 2,402 s on 8 vCPUs (AMD EPYC 9755).", "tighter PBEsol relaxations of the phases in our DFT code (96 atoms): 263 s on 8 vCPUs (AMD EPYC 9755).", "PBEsol single points in our DFT code, with a search for lower electronic states (96 atoms): 262 s on 8 vCPUs (AMD EPYC 9755).", "the phases, bands and saddle relaxed again in LDA, in our DFT code, with steps from PET-MAD (96 atoms): 2,026 s on 8 vCPUs (AMD EPYC 9755).", "tighter LDA relaxations of the phases in our DFT code (96 atoms): 269 s on 8 vCPUs (AMD EPYC 9755).", "LDA single points in our DFT code, with a search for lower electronic states (96 atoms): 238 s on 8 vCPUs (AMD EPYC 9755).", "HSE06 single points in our DFT code, with a search for lower electronic states, 2 runs (96 atoms): 82 to 87 s each on one H100.", "r²SCAN+rVV10 single points in our DFT code, with a search for lower electronic states and Berry phases (96 atoms): 2,805 s on 8 vCPUs (AMD EPYC 9755).", "r²SCAN single points in our DFT code, with a search for lower electronic states and Berry phases (96 atoms): 3,362 s on 8 vCPUs (AMD EPYC 9755).", "PBEsol single points in our DFT code, with a search for lower electronic states and Berry phases (96 atoms): 954 s on 8 vCPUs (AMD EPYC 9755).", "LDA single points in our DFT code, with a search for lower electronic states and Berry phases (96 atoms): 674 s on 8 vCPUs (AMD EPYC 9755).", "r²SCAN+rVV10 single points in our DFT code, with a search for lower electronic states (96 atoms): 270 s on 8 vCPUs (AMD EPYC 9755)."]}